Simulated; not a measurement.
{"property": "core-level binding energies and their shifts (XPS)", "surface": "bare CoSi₂(111), ending in a Si–Co–Si trilayer", "species": "iPrOH (isopropanol), adsorbed whole. Its O is bonded to 1 Si of the surface.", "structure_from": "r²SCAN+rVV10 in our DFT code relaxed it, after a search with a learned potential. It's the lowest structure found in which the adsorbate stays whole, and its reactions, which may lead lower, weren't searched for. In that functional it lies at -0.98 eV from the clean slab and the free adsorbate.", "series": ["Core levels after adsorption of water and the alcohols, ROH, on bare CoSi₂(111), ending in a Si–Co–Si trilayer, changing the group R", "Core levels after adsorption of iPrOH on bare silicides and aluminides, changing the compound"], "slab": "The slab was cut from the bulk crystal, with 3 Si–Co–Si trilayers. The lowest is held at the bulk's places. Here its cell has 54 Si, 27 Co, 3 C, O and 8 H in all, on 1.10 nm², which makes 0.91 of the added species per nm².", "definition": "A binding energy is the energy that takes one electron out of that atom's core shell, with the other electrons relaxed and the nuclei held, as in the main line of an X-ray photoelectron spectrum (XPS). It counts from the Fermi level. For a shift from a gas, the clean face's work function is added. A shift is this line less the other, so that a positive one is a higher binding energy. Its initial-state part is the change in the depth of the shell's Kohn–Sham level without a hole, and its final-state part is the rest, which is negative where the hole is better screened. Satellites, multiplets and vibrations are left out.", "method": "Plane-wave PAW DFT in VASP 6.6.1, in r²SCAN, RPBE and PBEsol, all on that one structure, with a cutoff of 450 eV, real-space projectors, Gaussian smearing of 0.15 eV, a shifted 3×3 mesh, and the Coulomb kernel cut off across the vacuum. The PAW files are Si_GW, Co, C, O and H. Each energy is the difference of two self-consistent total energies, with and without the hole (ΔSCF). The hole is spherical and has no spin, and the rest of the core is frozen. The runs have no spin. The electron goes to the Fermi level. Our own classical correction, for a charge and its mirror image with the calculated dipole, takes out the repulsion of the hole's periodic images. Charges are Bader's, from critic2, and count the hole's own. They're only a rough guide to a shift, since a hole makes its atom's basin swell, and the border between two atoms of one element moves easily. So a species' gain of Bader electrons overstates what the hole draws from the slab, most of all where its atom is bonded to the surface. A bond here is a distance within about 0.4 Å of the sum of two covalent radii.", "scale": "The calculation gives only differences, so each functional is made to match one measured line of each element, which no shift depends on: O 1s at 539.9 eV in H2O gas (as given by Ozaki et al., 2016); C 1s at 290.84 eV in CH4 gas (as given by Wang and Chong, 2025); Si 2p3/2 at 107.1 eV in SiH4 gas (our estimate from the 107.3 eV that Ozaki et al., 2016 give for Si 2p, which we take for the doublet's centre); Co 2p3/2 at 778.06 eV from the Fermi level in CoTe₂ (as given by Shelke et al., 2025).", "known_errors": "Our lab check was on faces of metals, clean and with atoms or small molecules. r²SCAN missed 19 measured shifts of the substrate's own top atoms by 0.07 eV on average, or 20% of their mean size (RPBE by 0.06 eV and PBEsol by 0.06 eV), and by 0.1 at most, and had the right sign in 15 of the 15 of 0.2 eV or more. It missed 34 binding energies by 0.20 eV on average, or 0.05% (RPBE by 0.26 eV and PBEsol by 0.27 eV), and by 0.7 at most. In a change of those from one species or surface to another it missed by 0.29 eV, or 23% of the changes' mean size. That met our own marks. It had no case like this one, with such a species on this sort of substrate, so these values' errors may be larger. The scale of Co is set in a metallic crystal, and carries over to other materials less well. On such scales r²SCAN's binding energies of gases were off from measurements by -0.1 to +0.1 eV for Sn, -1.2 to -0.3 eV for Ti, -1.1 to -0.3 eV for Cr, +0.3 to +0.4 eV for Fe and +0.2 to +0.9 eV for Co (at most 0.3%), and no other element was tested. A distance between such a line and another element's has that error too, and shifts between like compounds should be surer. On the molecules by which we chose the PAW files, r²SCAN's shifts differed on average from those of all-electron PySCF, whose whole core relaxes, by 0.03 eV for O (2%; 8 molecules; 0.05 eV in the final-state part alone), 0.05 eV for C (1%; 10 molecules; 0.03 eV in the final-state part alone), 0.18 eV for Si (7%; 6 molecules; 0.11 eV in the final-state part alone) and 0.04 eV for Co (5%; 2 molecules; 0.17 eV in the final-state part alone). In tests on Al, Cu or Ru, a line moved by 0.02 eV on average and 0.07 at most with the holes twice as far apart, at the same coverage (6 holes, in PBEsol); by 0.01 eV on average and 0.02 at most with a finer k-mesh (6 holes, in PBEsol); by 0.04 eV on average and 0.14 at most with a cutoff of 600 eV and exact projectors (6 holes, in r²SCAN). At the top of a tall species the holes' distance moved one by 0.11 eV. No thicker slab of a metal was tested. No shift of a surface species from a free molecule was checked against measurements, and such a one also has the error of the face's vacuum level. The lines are for this coverage, and include the field of the species in the other cells. In three PBEsol tests outside metals, a quarter of the coverage moved a line by 0.14 to 0.37 eV, or 14 to 27% of the species' change to the vacuum level. A line also depends on its structure: bonds 0.02 Å shorter moved one molecule's Hf 4f by 0.22 eV.", "substrate": {"about": "Its own lines are of a hole in a supercell of 81 atoms of the bulk crystal, at the slab's calculated lattice. The scales' crystals have lattices of their own, so even a pure metal's line can differ a little from the one that sets its scale.", "binding_energy_eV": {"Co 2p3/2": {"r²SCAN": 778.54, "RPBE": 778.61, "PBEsol": 778.59}, "Si 2p3/2": {"r²SCAN": 99.39, "RPBE": 99.5, "PBEsol": 99.58}}, "clean_face's_work_function_eV": {"r²SCAN": 5.29, "RPBE": 5.06, "PBEsol": 5.2}, "work_function_with_the_species_in_r²SCAN_eV": 3.99}, "lines": [{"line": "O 1s", "atom": "O1", "which_is": "O in iPrOH, bonded to H and C, and to Si of the surface", "atoms_like_it_with_itself": 1, "bond_lengths_ang": {"H": [0.97], "C": [1.5], "surface Si": [1.86]}, "height_over_the_clean_face's_outermost_heavy_atom_ang": 1.7, "binding_energy_eV": {"r²SCAN": 534.02, "RPBE": 533.98, "PBEsol": 534.02}, "shifts": [{"from": "free iPrOH's O bonded to H and C", "eV": {"r²SCAN": 0.82, "RPBE": 0.58, "PBEsol": 0.66}, "initial-state_part_in_r²SCAN_eV": 3.9, "final-state_part_in_r²SCAN_eV": -3.08}], "in_r²SCAN": {"bader_charge_without_and_with_the_hole_e": [-1.32, -0.9], "species'_gain_of_bader_electrons_with_the_hole": 0.38, "correction_for_the_hole's_images_already_included_eV": -0.04}}, {"line": "C 1s", "atom": "C2", "which_is": "C in iPrOH, bonded to H, O and 2 C", "atoms_like_it_with_itself": 1, "bond_lengths_ang": {"H": [1.09], "O": [1.5], "C": [1.51, 1.51]}, "height_over_the_clean_face's_outermost_heavy_atom_ang": 2.7, "binding_energy_eV": {"r²SCAN": 286.87, "RPBE": 286.79, "PBEsol": 286.82}, "shifts": [{"from": "free iPrOH's C bonded to H, O and 2 C", "eV": {"r²SCAN": -0.1, "RPBE": -0.32, "PBEsol": -0.29}, "initial-state_part_in_r²SCAN_eV": 2.28, "final-state_part_in_r²SCAN_eV": -2.38}], "in_r²SCAN": {"bader_charge_without_and_with_the_hole_e": [0.4, -0.67], "species'_gain_of_bader_electrons_with_the_hole": 0.48, "correction_for_the_hole's_images_already_included_eV": -0.07}}, {"line": "C 1s", "atom": "C3", "which_is": "C in iPrOH, bonded to 3 H and C", "atoms_like_it_with_itself": 2, "bond_lengths_ang": {"H": [1.09, 1.09, 1.09], "C": [1.51]}, "height_over_the_clean_face's_outermost_heavy_atom_ang": 3.6, "doubt": "With a hole in every cell the work function is under 2 eV, so the species probably draws too many electrons. In one such test, putting the holes twice as far apart cut those by 30%, and the line by 0.11 eV.", "binding_energy_eV": {"r²SCAN": 285.47, "RPBE": 285.58, "PBEsol": 285.48}, "shifts": [{"from": "free iPrOH's C bonded to 3 H and C", "eV": {"r²SCAN": 0.21, "RPBE": 0.11, "PBEsol": 0.09}, "initial-state_part_in_r²SCAN_eV": 1.82, "final-state_part_in_r²SCAN_eV": -1.61}], "in_r²SCAN": {"bader_charge_without_and_with_the_hole_e": [0.0, -1.09], "species'_gain_of_bader_electrons_with_the_hole": 0.27, "range_of_the_like_atoms'_initial-state_shifts_from_this_one_eV": [0.0, 0.17], "correction_for_the_hole's_images_already_included_eV": -0.24}}, {"line": "Si 2p3/2", "atom": "Si4", "which_is": "surface Si bonded to 3 Co and 3 Si, and to O of the species", "atoms_like_it_with_itself": 1, "bond_lengths_ang": {"Co": [2.26, 2.26, 2.28], "Si": [2.54, 2.56, 2.58], "species O": [1.86]}, "height_over_the_clean_face's_outermost_heavy_atom_ang": -0.1, "binding_energy_eV": {"r²SCAN": 99.67, "RPBE": 99.74, "PBEsol": 99.82}, "shifts": [{"from": "the substrate's own line", "eV": {"r²SCAN": 0.29, "RPBE": 0.25, "PBEsol": 0.25}, "initial-state_part_in_r²SCAN_eV": 0.31, "final-state_part_in_r²SCAN_eV": -0.02}], "in_r²SCAN": {"bader_charge_without_and_with_the_hole_e": [0.89, 0.06], "correction_for_the_hole's_images_already_included_eV": 0.0}}], "agreement_of_the_functionals": {"shifts_whose_sign_they_agree_on": 2, "shifts_whose_sign_they_disagree_on": 0, "other_shifts_within_0.1_eV_of_zero_in_one_or_more": 2, "their_mean_span": "0.15 eV, or 44% of the shifts' mean size"}, "clean_face's_top_atoms'_binding_energies_in_r²SCAN_eV": ["Si bonded to 3 Co and 3 Si, 0.0 Å deep: 98.54", "Si bonded to 4 Co and 3 Si, 1.4 Å deep: 99.23", "Si bonded to 4 Co, 2.9 Å deep: 99.33"], "structure": {"about": "In Å, with z along the outward normal. The atoms with lines are numbered, and the rest of the species and the slab's nearest atoms follow.", "cell_ang": [[11.259, 0.0, 0.0], [-5.629, 9.75, 0.0], [0.0, 0.0, 22.0]], "atoms": ["O1 0.00 0.00 0.00", "C2 1.06 -0.44 0.97", "C3 0.44 -1.51 1.84", "Si4 0.19 -0.08 -1.85", "C 1.57 0.77 1.69", "H -0.36 -1.10 2.46", "H 0.04 -2.32 1.23", "H 1.21 -1.92 2.50", "H 1.82 -0.86 0.31", "H 1.98 1.50 0.99", "H 0.79 1.24 2.29", "H 2.38 0.47 2.37", "H -0.46 0.81 0.27", "Co 0.22 -2.25 -2.49", "Co -1.68 1.02 -2.50", "Co 2.09 1.00 -2.49", "Si -1.68 -1.17 -3.18", "Si 0.21 2.11 -3.18", "Si 2.12 -1.18 -3.18", "Si 3.96 -0.07 -1.76", "Si 2.09 3.16 -1.77", "Si 2.07 -3.33 -1.76", "Si -1.68 3.16 -1.75", "Si -1.65 -3.33 -1.76"]}, "run_times": ["the ground state of a slab in VASP, in PBEsol and then RPBE and then r²SCAN (93 atoms): 1,491 s on 16 vCPUs (AMD EPYC).", "a core hole of a slab in VASP, in PBEsol and then RPBE and then r²SCAN, 4 runs (93 atoms): 1,326 to 2,245 s each on 16 vCPUs (AMD EPYC, Intel Xeon)."]}